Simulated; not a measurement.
{"formula": "TaNiIrZn", "space_group": "F-43m", "property": "Mössbauer parameters", "of": {"nucleus": "193Ir"}, "method": {"name": "r²SCAN", "program": "dft", "known_error": "These runs use the DFT code's usual PAW data, as the ground state did."}, "notes": ["The hyperfine field rests on the calculated magnetic order, leaves out its orbital and dipolar parts, which can be as large, and isn't given as a value. It has hardly been tested at this nucleus, and may be several times off.", "Spin–orbit coupling is left out, which can move the gradients at and beside Ta and Ir. In our tests it moved some heavy elements' by next to nothing, and Bi's in Bi₂Se₃ by over half.", "The gradients are those of the magnetic state, whose order, uneven filling of the orbitals or slight distortion can give a site a gradient or an asymmetry that the structure's symmetry forbids.", "The remaining notes are on the crystal's structure and ground state.", "r²SCAN can give a metal moments that are too large, or that the real one lacks, and can choose the wrong order."], "values": {"sites": {"Ir": {"isomer_shift_mm_per_s": 1.37, "quadrupole_splitting_mm_per_s": 0.15, "Vzz_1e21_V_per_m2": 0.98, "asymmetry": 0, "Vzz_axis": "along ⟨111⟩ (along its bonds to Ta and Zn)", "contact_hyperfine_field_T": null}}}, "structure": {"cell": {"a": 6.086}, "sites": [["Ta", "4a", 0, 0, 0], ["Ni", "4c", 0.25, 0.25, 0.25], ["Ir", "4d", 0.75, 0.75, 0.75], ["Zn", "4b", 0.5, 0.5, 0.5]], "relaxed_in": "r²SCAN", "starting_structure": "a calculated one from the Alexandria database"}, "ground_state": {"method": "r²SCAN", "program": "dft", "energy_above_hull_meV_per_atom": 53, "magnetic_order": "antiferromagnetic"}, "notes_on_the_results": {"notes": ["The parameters are for atoms at rest. Velocities are for the γ ray of 73 keV. The splitting has the sign of eQVzz, for the ground level's tabulated quadrupole moment Q of +751 mb (Stone, IAEA, INDC(NDS)-0833, 2021).", "At Ir the calculation gives a contact hyperfine field of size 0.7 T.", "By Löwdin's projections in the DFT code, Ir's d orbitals hold 8.11 electrons, and dxy + dx²−y² − (dxz + dyz)/2 − dz² is 0.00, with z along the axis of Vzz. These counts move charge from anions to cations, so they compare only between sites with like neighbours, and to about 0.03 electron. A positive imbalance makes Vzz more positive, but uneven p orbitals, which aren't counted, often outweigh it.", "The isomer shift is against Ir metal, from the density at the nucleus by a straight line that is fitted to the measured shifts of 7 sites. So few sites make the known error itself unsure, and five of them are complex ions, which we calculated in salts of our own choice.", "The structure's symmetry would allow no gradient at Ir, but the magnetic order, or a distortion too slight to be shown, breaks that symmetry."]}, "run_times": {"this_property": ["r²SCAN single point with electric field gradients (8 atoms, 4,000 k-points, spin-polarised): 74 s on 16 vCPUs (Intel Xeon).", "r²SCAN single point with electric field gradients on a coarser k-mesh as a check (8 atoms, 1,728 k-points, spin-polarised): 1.9 min on 4 vCPUs (Intel Xeon).", "r²SCAN single point (8 atoms, 2,048 k-points, spin-polarised): 88 s on 16 vCPUs (Intel Xeon).", "Together these used 51 vCPU-minutes."]}}